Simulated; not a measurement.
{"formula": "La2YP2", "space_group": "P4/mbm", "property": "Bader charges", "method": {"name": "r²SCAN+rVV10, with Bader's analysis of the density", "program": "our DFT code", "known_error": "In our tests on over 100 crystals, our DFT code's and VASP's mean charges of an element differed by 0.01 e in the median, and by about 0.3 e at most, in perchlorates, where our DFT code's match a calculation with all the electrons."}, "notes": ["A Bader charge is not an oxidation state: in a salt it's usually smaller, and in an alloy it also counts how the atoms share the space.", "Our own script averages the atoms' charges, and gives any maximum of the density on a bond between two like atoms of a non-metal or metalloid to those atoms.", "Electrons between the atoms, as in an electride, count as an atom's unless the density has a maximum there."], "caution": "The crystal's structure or ground state is in some doubt; see the notes after the results.", "structure": {"cell": {"a": 7.87, "c": 4.112}, "sites": [["La", "4g", 0.1478, 0.6478, 0], ["Y", "2b", 0, 0, 0.5], ["P", "4h", 0.3381, 0.8381, 0.5]], "relaxed_in": "r²SCAN+rVV10", "starting_structure": "a calculated one from the Alexandria database"}, "values": {"mean_charges_e": {"La": 1.34, "Y": 0.99, "P": -1.83}, "mean_basin_volumes_Å3": {"La": 23.2, "Y": 23.4, "P": 28.8}}, "ground_state": {"method": "r²SCAN+rVV10", "program": "our DFT code", "energy_above_hull_meV_per_atom": 43, "magnetic_order": "ferromagnetic", "kind_of_order_is_decided_in_this_method": false}, "notes_on_the_results": {"notes": ["The remaining notes are on the crystal's structure and ground state.", "The magnetic order is undecided, since the lowest states are too close to rank with confidence. DFT often gives a metal weak moments that the real one lacks, so this one's may not be real."]}, "run_times": {"this_property": ["Our DFT code, r²SCAN+rVV10 single point with Bader charges (10 atoms, 350 k-points, spin-polarised): 24 s on 16 vCPUs (AMD EPYC)."]}}